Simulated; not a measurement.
{"formula": "Ba4ErRu3O12", "space_group": "Cm", "property": "band gap", "method": {"name": "HSE06, without phonons or spin–orbit coupling", "program": "our DFT code", "known_error": "In our one test on a magnet of a 4d or 5d metal HSE06's gap was about 2 eV wider than the measured one, and in 44 magnetic insulators of 3d metals it missed by 0.7 eV on average."}, "notes": ["Whether the gap is direct is judged in the zone of the magnetic cell, which is twice as large as the crystal's primitive cell and folds its bands.", "Real 4f levels can lie within the gap, and absorb light below it.", "The remaining notes are on the crystal's structure and ground state.", "The crystal's structure is within 0.1 Å of space group C2/m.", "Er is calculated as trivalent, with its 4f electrons held in the core, so their moment and levels are left out. Its PAW file is pslibrary's, regenerated with an added f projector that was set by agreement with VASP.", "r²SCAN can choose the wrong magnetic order, or give one to a crystal that really has none."], "caution": "Some of these results are doubtful; see the notes after them.", "values": {"band_gap_eV": 1.61, "gap_type": "direct", "least_direct_gap_eV": 1.61}, "structure": {"cell": {"a": 10.201, "b": 5.865, "c": 10.196, "beta": 108.93}, "sites": [["Ba", "2a", 0, 0, 0], ["Ba", "2a", 0.1566, 0, 0.4639], ["Ba", "2a", 0.414, 0, 0.2439], ["Ba", "2a", 0.5737, 0, 0.7112], ["Er", "2a", 0.2865, 0, 0.8553], ["Ru", "2a", 0.6971, 0, 0.0945], ["Ru", "2a", 0.7857, 0, 0.3538], ["Ru", "2a", 0.876, 0, 0.6158], ["O", "2a", 0.0717, 0, 0.7168], ["O", "2a", 0.5009, 0, 0.9944], ["O", "2a", 0.6767, 0, 0.4904], ["O", "2a", 0.8966, 0, 0.2194], ["O", "4b", 0.1664, 0.2639, 0.2295], ["O", "4b", 0.2341, 0.2632, 0.9808], ["O", "4b", 0.339, 0.263, 0.7287], ["O", "4b", 0.4078, 0.2695, 0.4801]], "relaxed_in": "r²SCAN", "starting_structure": "a calculated one from the Materials Project"}, "ground_state": {"method": "r²SCAN", "program": "our DFT code", "energy_above_hull_meV_per_atom": 5, "band_gap_eV": 0.39, "magnetic_order_without_4f_moments": "antiferromagnetic", "kind_of_order_is_decided_in_this_method": false}, "notes_on_the_results": {"notes": ["HSE06 can hold up moments and open a false gap in a compound of a 4d or 5d metal that is really a metal, as many ruthenates and molybdates are.", "The remaining notes are on the crystal's structure and ground state.", "The crystal's relaxation began in space group R-3m with 20 atoms in the primitive cell, and didn't keep that symmetry.", "The magnetic order is undecided, since the states that were compared may fill their orbitals differently.", "The ground state leaves out spin–orbit coupling, which is strong on Ru, and can change or remove the moments, and with them the order and any gap."]}, "run_times": {"this_property": ["Our DFT code, HSE06 single point with band energies (40 atoms, 12 k-points, bands at 4 k-points, spin-polarised): 10 min on 32 vCPUs (AMD EPYC)."]}}